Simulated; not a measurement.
{"reaction": "AsH2(OiPr) → AsH2 + OiPr", "what": "Loss of OiPr from isopropoxyarsine as a radical, in the gas", "ligands": {"OiPr": "isopropoxo"}, "about": "Each species is calculated as one uncharged molecule in vacuum, in its lowest form found, whatever its form in a real solid, liquid or vapour. Molecules are chosen to fill series, and some have never been made.", "series": ["Loss of OiPr from MH2(OiPr) as a radical, in the gas", "Loss of X from AsH2X as a radical, in the gas", "Loss of OiPr from As(OiPr)Z2 as a radical, in the gas"], "method": {"program": "The DFT code, in Gaussian basis sets, with all electrons and scalar relativity (X2C).", "structures": "Shapes, conformers and spins were searched with the learned potential OrbMol-v2. The lowest few of each spin were then relaxed in PBE0-D3(BJ), which also gave the harmonic vibrations. That used x2c-TZVPPall on C and H, and the energies' basis on other atoms.", "energies": "Single points on those structures, each with a search for lower electronic states, in x2c-TZVPPall (quadruple zeta from K on) with added diffuse functions, and with no counterpoise correction. Open shells are unrestricted, and so is a singlet where that lowers it. Each species has the spin that is lowest in ωB97M-V, which is the main method. ωB97M(2) is a double hybrid.", "CCSD(T)": "On restricted Hartree–Fock orbitals, in x2c-TZVPPall, plus MP2's change on going to x2c-QZVPPall with added diffuse functions. Hf to Hg instead have cc-pwCVTZ-PP and cc-pwCVQZ-PP, with core potentials. The valence is correlated, with any shells just under it, and the rest is frozen. It isn't extrapolated to a complete basis.", "thermal_terms": "An ideal gas at 1 bar, of rigid rotors with PBE0-D3(BJ)'s unscaled harmonic vibrations. The entropy of modes under about 100 cm⁻¹ is damped by Grimme's formula. Only one conformer counts, so entropies and free energies of floppy molecules are rough. All the methods share these terms, and the spin–orbit shift.", "charges_and_bond_orders": "Intrinsic charges and spin populations come from the DFT code's own form of intrinsic atomic orbitals, and bond orders are Wiberg–Mayer indices in similar orbitals.", "spin_orbit_coupling": "Only degenerate radicals' first-order lowering is counted, from their PBE0 orbitals, or for a free atom from the DFT code's built-in PBE atom."}, "check_against_measurements": "This reaction counts as unchecked, as the check had too few cases like it. On 36 measured main-group bond enthalpies (nearly all to H, halogens or alkyls, and none of them to Ga or In), ωB97M-V is off by a mean of 10 kJ/mol (3.1%), and passes the marks that were set beforehand.", "check_of_the_search": "Of 139 random reactions that were searched again, with 2.5 times the effort and other random starts, 0 of 263 species and 2 of 32 saddles came out over 4 kJ/mol lower. The largest fall in a barrier was 41 kJ/mol (13%). The reaction enthalpies moved by a mean of 0.1 kJ/mol (0.04%). That leaves out 1 whose repeat hadn't ended.", "products_less_reactants": {"enthalpy_at_298_K_kJ_per_mol": {"ωB97M-V": 276.5, "PBE0-D3(BJ)": 267.1, "r²SCAN-D4": 258.9, "ωB97M(2)": 288.6, "CCSD(T)": 283.6}, "agreement": "The 5 values agree on its sign. They span 30 kJ/mol, or 11% of ωB97M-V's.", "its_parts_kJ_per_mol": {"ωB97M-V electronic energy": 291.0, "spin–orbit shift": 0.0, "PBE0-D3(BJ) zero-point energy": -18.8, "heating to 298 K": 4.3}, "PBE0-D3(BJ)_entropy_at_298_K_J_per_mol_K": 166, "ωB97M-V_Gibbs_energy_at_1_bar_kJ_per_mol": {"298 K": 227, "500 K": 193, "700 K": 158}, "D3(BJ)_dispersion's_part_of_PBE0's_value_kJ_per_mol": 9.2}, "the_broken_bond_in_PBE0-D3(BJ)": {"ligand": "OiPr", "distances_Å": {"As–O": 1.781}, "bond_order": 0.85, "relaxed_force_constant_N_per_m": 357, "ligand's_intrinsic_charge_e": -0.39, "ligand's_Bader_charge_e": -0.59, "electronic_energy_to_part_the_unrelaxed_fragments_kJ_per_mol": 287, "their_relaxation_afterwards_kJ_per_mol": {"the rest": 0, "the ligand": -6}}, "ceilings_on_the_rate": {"method": "A rough ceiling, as no path was searched: the equilibrium constant, times the rate at which the two products would rejoin if every collision of hard spheres 5 Å across did so, and at most kT/h. A barrier to rejoining, a change of spin or the need to line up makes the real rate lower, perhaps by powers of ten. It's the forward rate alone, in the high-pressure limit, so a small molecule at a reactor's pressure can be far slower, and a surface far faster. The rates aren't checked against measurements, and an error of 10 kJ/mol changes one 8-fold at 300 °C. The methods share their entropies, whose error can be tenfold too, and isn't in the spread.", "200 °C": {"log10_of_the_rate_per_s": {"ωB97M-V": -11.9, "PBE0-D3(BJ)": -10.9, "r²SCAN-D4": -10.0, "ωB97M(2)": -13.3, "CCSD(T)": -12.7}, "spread_across_methods_in_powers_of_ten": 3.3, "in_ωB97M-V": {"set_by": "the products' parting", "ΔH_kJ_per_mol": 276, "log10_of_the_prefactor_of_exp(−ΔH/RT)_per_s": 18.6}}, "300 °C": {"log10_of_the_rate_per_s": {"ωB97M-V": -6.6, "PBE0-D3(BJ)": -5.8, "r²SCAN-D4": -5.0, "ωB97M(2)": -7.7, "CCSD(T)": -7.3}, "spread_across_methods_in_powers_of_ten": 2.7, "in_ωB97M-V": {"set_by": "the products' parting", "ΔH_kJ_per_mol": 276, "log10_of_the_prefactor_of_exp(−ΔH/RT)_per_s": 18.5}}, "400 °C": {"log10_of_the_rate_per_s": {"ωB97M-V": -2.9, "PBE0-D3(BJ)": -2.2, "r²SCAN-D4": -1.5, "ωB97M(2)": -3.8, "CCSD(T)": -3.5}, "spread_across_methods_in_powers_of_ten": 2.3, "in_ωB97M-V": {"set_by": "the products' parting", "ΔH_kJ_per_mol": 275, "log10_of_the_prefactor_of_exp(−ΔH/RT)_per_s": 18.4}}}, "species": [{"species": "AsH2(OiPr)", "name": "isopropoxyarsine", "formula": "C3H9AsO", "spin": "singlet", "starts_relaxed": {"by the learned potential": 32, "by DFT, until clearly higher": 2}, "in_PBE0-D3(BJ)": {"bonds_to_the_centre": [{"ligand": "H", "count": 2, "distances_Å": {"As–H": 1.534}, "bond_order": 0.95, "relaxed_force_constant_N_per_m": 261, "ligand's_intrinsic_charge_e": -0.06}, {"ligand": "OiPr", "count": 1, "distances_Å": {"As–O": 1.781}, "bond_order": 0.85, "relaxed_force_constant_N_per_m": 357, "ligand's_intrinsic_charge_e": -0.39}], "angles_degrees": {"H–As–H": [90], "H–As–O": [97, 99]}, "centre's_charge_e": {"intrinsic": 0.51, "Bader": 1.18}, "dipole_moment_D": 1.34, "highest_filled_level_eV": -7.74, "orbital_gap_eV": 7.24, "zero_point_energy_kJ_per_mol": 298.9, "entropy_at_298_K_J_per_mol_K": 359, "strongest_harmonic_infrared_bands_[cm⁻¹,km/mol]": [[991, 90], [1150, 92], [2114, 125], [2123, 145], [3132, 59]], "atoms_Å": "As 0.000 0.000 0.000; H 1.213 0.901 0.265; H -0.918 1.230 0.002; C 1.883 1.254 -2.672; C 0.397 0.969 -2.589; C -0.205 0.674 -3.945; O 0.148 -0.169 -1.766; H 2.071 2.136 -3.286; H 2.308 1.436 -1.683; H 2.400 0.403 -3.119; H -0.114 1.839 -2.151; H 0.271 -0.205 -4.383; H -0.061 1.518 -4.622; H -1.274 0.477 -3.856"}}, {"species": "AsH2", "name": "arsenic dihydride", "formula": "H2As", "spin": "doublet", "⟨S²⟩_in_ωB97M-V": 0.753, "starts_relaxed": {"by the learned potential": 8, "by DFT, until clearly higher": 3}, "in_PBE0-D3(BJ)": {"bonds_to_the_centre": [{"ligand": "H", "count": 2, "distances_Å": {"As–H": 1.523}, "bond_order": 1.0, "relaxed_force_constant_N_per_m": 280, "ligand's_intrinsic_charge_e": -0.01}], "angles_degrees": {"H–As–H": [91]}, "centre's_charge_e": {"intrinsic": 0.02, "Bader": 0.55}, "centre's_intrinsic_spin_population": 1.05, "dipole_moment_D": 0.19, "highest_filled_level_eV": -6.86, "orbital_gap_eV": 3.76, "zero_point_energy_kJ_per_mol": 32.2, "entropy_at_298_K_J_per_mol_K": 225, "strongest_harmonic_infrared_bands_[cm⁻¹,km/mol]": [[1001, 18], [2181, 99], [2194, 110]], "atoms_Å": "As 0.000 0.000 0.000; H -0.343 -0.314 1.450; H 1.233 -0.890 0.081"}}, {"species": "OiPr", "name": "isopropoxyl radical", "formula": "C3H7O", "smiles": "CC(C)[O]", "spin": "doublet", "⟨S²⟩_in_ωB97M-V": 0.754}], "run_times": ["search over shapes, conformers and spins, with the learned potential OrbMol-v2, 3 runs (3 to 14 atoms): 10 to 72 s each on 4 vCPUs (AMD EPYC).", "PBE0-D3(BJ) relaxations and vibrations, in the DFT code, 3 runs (3 to 14 atoms): 29 to 145 s each on 4 vCPUs (AMD EPYC).", "single points in four functionals, with PBE0's charges and bond orders, in the DFT code, 3 runs (3 to 14 atoms): 12 to 110 s each on 4 vCPUs (AMD EPYC).", "CCSD(T) in a triple-zeta basis, and MP2 in a quadruple-zeta one, in the DFT code (14 atoms): 84 s on 16 vCPUs (AMD EPYC).", "CCSD(T) in a triple-zeta basis, and MP2 in a quadruple-zeta one, in the DFT code (3 atoms): 5 s on 4 vCPUs (AMD EPYC).", "CCSD(T) in a triple-zeta basis, and MP2 in a quadruple-zeta one, in the DFT code (11 atoms): 95 s on 8 vCPUs (AMD EPYC).", "PBE0-D3(BJ) single points of the two unrelaxed fragments, in the DFT code (11 atoms): 15 s on 4 vCPUs (AMD EPYC)."]}